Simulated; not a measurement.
{"formula": "Cr3Rh4Ir", "space_group": "I4/mmm", "property": "plasma frequency and Fermi velocity", "method": {"name": "r²SCAN", "program": "The DFT code and BoltzTraP2 26.3.1", "known_error": "In our tests on 28 metals, its plasma frequencies missed the measured ones by 13% in the median and were mostly too high, most of all in the magnets Fe and FeSn, at 1.7 and 2.6 times the measured."}, "notes": ["BoltzTraP2 interpolated the bands from 1586 irreducible k-points. The sums over the Fermi surface are at 300 K, without spin–orbit coupling. The plasma frequency is Drude's, unscreened. All electrons are taken to have one mean free path λ, which isn't calculated. Correlations that make electrons heavier are left out.", "These are the figures of the magnetic order that is given, and can change much with that order.", "The remaining notes are on the crystal's structure and ground state.", "r²SCAN puts the magnetic metals Cr, Fe and Co too low in energy beside many of their compounds, so one that has been made can seem unstable, most of all where that element is among its competing phases.", "r²SCAN can give a metal moments that are too large, or that the real one lacks, and can choose the wrong order.", "r²SCAN's large moments on Cr made several metals' volumes over 5% too large in our tests."], "structure": {"cell": {"a": 3.796, "c": 15.105}, "sites": [["Cr", "2a", 0, 0, 0], ["Cr", "4e", 0, 0, 0.2479], ["Rh", "8g", 0, 0.5, 0.125], ["Ir", "2b", 0, 0, 0.5]], "relaxed_in": "r²SCAN", "starting_structure": "a calculated one from the Alexandria database"}, "values": {"plasma_frequency_eV": 4.88, "rms_fermi_velocity_1e5_m_per_s": 4.08, "resistivity_times_mean_free_path_1e-16_ohm_m2": 9.02, "lowest_plasma_frequency_eV": 3.32, "highest_plasma_frequency_eV": 5.5, "resistivity_times_mean_free_path_along_best_axis_1e-16_ohm_m2": 7.03, "resistivity_times_mean_free_path_along_worst_axis_1e-16_ohm_m2": 20.7}, "ground_state": {"method": "r²SCAN", "program": "dft", "energy_above_hull_meV_per_atom": 7, "magnetic_order": "antiferromagnetic"}, "notes_on_the_results": {"notes": ["The plasma frequency is 5.50 eV in the ab plane and 3.32 along c, with a root mean square of 4.88. On their own k-mesh, these sums have 0.74 states per eV and atom at the Fermi level.", "The resistivity times λ is 7.03 × 10⁻¹⁶ Ω m² in the ab plane and 20.7 along c, with a harmonic mean of 9.02."]}, "run_times": {"this_property": ["r²SCAN single point with band energies, 14 runs (16 atoms, 392 k-points, spin-polarised): from 25 s (bands at 45 k-points) to 72 s (bands at 320 k-points) on 16 vCPUs (AMD EPYC), summing to 12 min.", "BoltzTraP2, band interpolation and Boltzmann transport, 5 runs (16 atoms, 36 bands): from 7 s (45 irreducible k-points) to 46 s (1,586 irreducible k-points) on 4 vCPUs (AMD EPYC), summing to 91 s.", "Together these used 3.4 vCPU-hours."]}}